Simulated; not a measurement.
{"formula": "CaUO4", "space_group": "R-3m", "property": "elastic stiffness", "method": {"name": "r²SCAN, from the stresses under strains of about 1% with the atoms relaxed, at 0 K", "program": "dft", "known_error": "In our tests of r²SCAN on semiconductors and insulators without moments, the bulk modulus was typically 6% from the measured one (167 crystals), and the shear modulus 4%, mostly too high (57)."}, "notes": ["The constants are the independent ones, in Voigt's notation, with x along a and y in the plane of a and b.", "The first three moduli are a polycrystal's, as Hill's means of Reuss's and Voigt's bounds, and they give the sound speeds and the Debye temperature. The hydrostatic bulk modulus is a single crystal's, in the limit of zero pressure. The minimum conductivity is Cahill's estimate of what vibrations alone would carry in the same solid fully disordered, at high temperature, and isn't the crystal's.", "An elastically stable crystal can still have unstable vibrations.", "The values leave out spin–orbit coupling.", "The remaining notes are on the crystal's structure and ground state.", "Where empty 5f levels set the gap, that in r²SCAN can be far narrower than a hybrid functional's, and we haven't tested it against measurement.", "With spin–orbit coupling a gap in r²SCAN is usually too narrow, so it needn't be nearer the real one than the gap without."], "structure": {"cell": {"a": 3.874, "c": 17.617}, "sites": [["Ca", "3a", 0, 0, 0], ["U", "3b", 0, 0, 0.5], ["O", "6c", 0, 0, 0.137], ["O", "6c", 0, 0, 0.3884]], "relaxed_in": "r²SCAN", "starting_structure": "a calculated one from the Materials Project"}, "values": {"bulk_modulus_GPa": 154, "shear_modulus_GPa": 66.9, "young_modulus_GPa": 175, "poisson_ratio": 0.31, "elastically_stable": true, "elastic_constants_GPa": {"C11": 244, "C12": 139, "C13": 100, "C33": 228, "C44": 90.8, "C14": 22.2}, "density_g_per_cm3": 7.44, "hydrostatic_bulk_modulus_GPa": 154, "bulk_modulus_bounds_GPa": [154, 155], "shear_modulus_bounds_GPa": [61.8, 72.0], "universal_anisotropy_index": 0.83, "bulk_over_shear_modulus": 2.31, "young_moduli_along_x_y_z_GPa": [143, 143, 176], "linear_compressibilities_along_x_y_z_per_TPa": [1.9, 1.9, 2.71], "longitudinal_sound_speed_km_per_s": 5.72, "transverse_sound_speed_km_per_s": 3.0, "mean_sound_speed_km_per_s": 3.35, "debye_temperature_K": 428, "minimum_lattice_thermal_conductivity_W_per_m_K": 1.2}, "measured": ["Measured: density 7.45 g/cm³."], "ground_state": {"method": "r²SCAN", "program": "dft", "energy_above_hull_meV_per_atom": 0, "magnetic_order": "none"}, "run_times": {"this_property": ["r²SCAN relaxation in a fixed cell for the elastic constants, 5 runs (6 atoms, 256 k-points): from 9 s (1 step) to 33 s (4 steps) on 4 vCPUs (AMD EPYC), summing to 2.1 min."]}}